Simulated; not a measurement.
{"formula": "ScMgNi", "space_group": "Cmcm", "property": "orbital make-up of the electronic states", "method": {"name": "r²SCAN, with Löwdin's projections of the states", "program": "our DFT code", "known_error": "In our tests on 61 crystals, our DFT code and VASP agreed within 0.05 eV on a centre and 1 point on a share nine times in ten, but another choice of orbitals often changes a share by 10 to 60% of itself, and typically moves a centre by 0.1 eV, or by 0.3 for an early metal's d and 0.7 for a metal's p."}, "notes": ["Our DFT code projects the states on free atoms' orbitals, made orthogonal by Löwdin's method, and our own script averages over energy, so counts and shares are approximate.", "A shell's centre is the mean energy of the middle 80% of its filled states, over all its element's atoms, and its marks are the means around their 10% and 90% points. Its count includes its share of the bonds, so a formally empty shell has one too.", "Energies are from the Fermi level, and states are counted down to −12 eV, or −17 for Sc 3d. A shell may have gaps between its marks, so its centre is a mean and needn't be a level. Weight in a distant band can pull a mark far out, and the centre too.", "Densities of states are of both spins, and are converged to about 5%, except beside narrow peaks and in dips. Those at the Fermi level are averaged over about 0.1 eV, so beside a steep edge they take in its tail.", "The d shell of Sc is wide enough to take in part of the neighbours' states, so its weight in the filled states and at the Fermi level can be too high."], "caution": "Some of these results are doubtful; see the notes after them.", "structure": {"cell": {"a": 3.356, "b": 17.575, "c": 3.779}, "sites": [["Sc", "4c", 0, 0.0825, 0.25], ["Mg", "4c", 0, 0.3016, 0.25], ["Ni", "4c", 0, 0.456, 0.25]], "relaxed_in": "r²SCAN", "starting_structure": "a calculated one, made by putting other elements into a structure from the Materials Project or the Crystallography Open Database and relaxing it with the learned potential PET-OMat"}, "values": {"filled_shells": {"Sc 3d": {"electrons_per_atom": 2.0, "centre_eV": -1.94, "lower_mark_eV": -3.6, "upper_mark_eV": -0.3}, "Ni 3d": {"electrons_per_atom": 8.9, "centre_eV": -2.04, "lower_mark_eV": -3.0, "upper_mark_eV": -1.1}}, "states_at_the_fermi_level_per_eV_per_atom": 0.63, "mean_states_per_eV_per_atom_in_ranges_from_the_fermi_level": {"−1.5 to 0 eV": 0.97, "−0.3 to 0 eV": 0.63, "0 to 0.3 eV": 0.58, "0 to 1.5 eV": 0.71}, "shares_at_the_fermi_level_percent": {"Sc 3d": 41, "Ni 3d": 20, "the rest": 40}, "states_at_the_fermi_level_per_eV_per_atom_of_its_element": {"Sc 3d": 0.77, "Ni 3d": 0.37}}, "ground_state": {"method": "r²SCAN", "program": "our DFT code", "energy_above_hull_meV_per_atom": 5, "magnetic_order": "none"}, "notes_on_the_results": {"notes": ["Within 1.5 eV of the Fermi level the density of states, per eV and atom and averaged over about 0.1 eV, is highest (2.48) at the lower end of that range. Within 1.5 eV of the Fermi level it is lowest (0.46) at −0.95 eV.", "The rest of the states lies in shells that aren't named, such as most elements' outer s, or in no orbital, as between the atoms. At the Fermi level it is so large that the named shells are a poor description. Most metals' empty p shells aren't projected on, so their neighbours' counts and shares take in part of that weight."]}, "run_times": {"this_property": ["Our DFT code, r²SCAN single point with density of states (6 atoms, 1,089 k-points, 6,800-point k-mesh for the density of states): 37 s on 16 vCPUs (AMD EPYC)."]}}